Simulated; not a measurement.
{"formula": "CaY2P", "space_group": "R-3m", "property": "relaxed structure and formation energy", "method": {"name": "r²SCAN+rVV10", "program": "dft"}, "notes": ["A learned potential took the relaxation's first steps, and DFT finished it. No distortion of lower symmetry was looked for, except any that an order of spins or orbitals brings, so the crystal may be unstable against one.", "The hull is built from a list of measured and predicted phases of these elements, in the same method. Most of those were relaxed by a learned potential and then loosely by DFT, which in a few left the potential's cell as it was.", "In our tests the cohesive energies of 22 transition metals missed by 0.4 eV per atom on average, and a compound carries its elements' errors in proportion.", "The states at the Fermi level are averaged over about 0.1 eV.", "Our list of phases has no other structure of this formula, so none was compared."], "caution": "Some of these results are doubtful; see the notes after them.", "structure": {"cell": {"a": 3.909, "c": 28.638}, "sites": [["Ca", "3a", 0, 0, 0], ["Y", "6c", 0, 0, 0.2214], ["P", "3b", 0, 0, 0.5]], "relaxed_in": "r²SCAN+rVV10", "before_relaxation": {"source": "a calculated one from the Alexandria database", "space_group": "R-3m", "cell": {"a": 3.915, "c": 28.657}, "sites": [["Ca", "3a", 0, 0, 0], ["Y", "6c", 0, 0, 0.2209], ["P", "3b", 0, 0, 0.5]]}}, "values": {"formation_energy_eV_per_atom": -0.877, "energy_above_hull_meV_per_atom": 68, "cohesive_energy_eV_per_atom": 4.49, "band_gap_eV": 0.0, "states_at_fermi_level_per_eV_per_atom": 0.71, "unenhanced_sommerfeld_coefficient_mJ_per_K2_per_mol_of_atoms": 1.66, "density_g_per_cm3": 3.27, "volume_Å3_per_atom": 31.59, "magnetic_order": "antiferromagnetic", "kind_of_order_is_decided_in_this_method": true, "net_moment_μB_per_formula_unit": 0.0, "dimensions_of_bonding": 3, "is_polar": false, "nearest_neighbours_Å": {"Y–P": 2.75, "Ca–Ca": 3.91}, "neighbours": {"Ca": "6 Ca at 3.91 Å and 6 Y at 3.92 Å [cuboctahedron]", "Y": "3 P at 2.75 Å, 9 Y (3 at 3.86 and 6 at 3.91 Å) and 3 Ca at 3.92 Å", "P": "6 Y at 2.75 Å [PY₆ octahedron]"}, "lowest_mixture_of_other_formulas": [{"formula": "Y6P5", "space_group": "C2/m", "share_of_atoms": 0.55, "formation_energy_eV_per_atom": -1.718, "structure_is_from": "Alexandria"}, {"formula": "Ca", "share_of_atoms": 0.25}, {"formula": "Y", "share_of_atoms": 0.2}], "energy_above_that_mixture_meV_per_atom": 68}, "notes_on_the_results": {"notes": ["Through its 3 P, Y shares edges with 3 Y, and corners with 9 Y (Y–P–Y 91 to 180°). That count leaves out Ca.", "The formation energy is relative to fcc Ca, hcp Y (ferromagnetic in r²SCAN+rVV10, unlike the real metal; the moments lower that metal by about 40 meV per Y atom) and black P (measured enthalpies usually start from red P or else from white P, which lies higher).", "Only some starts reach its moments, and DFT often gives such a metal moments that the real one lacks, so this one's may not be real."], "on_the_method": {"known_error": "On compounds with a large volume per atom in our tests, it missed measured formation enthalpies by 0.06 eV per atom and volumes by 1.7% on average. Its competing phases and elements may have used any of our builds. Put on one zero, their energies agreed within 0.13 meV per atom in nine of ten, but about one magnetic run in fifty ended in another state."}}, "run_times": {"relaxation_and_ground_state": ["The learned potential PET-MAD, first guess at the structure, which DFT may not use (4 atoms): 14 s on 4 vCPUs (AMD EPYC).", "r²SCAN+rVV10 single point, 9 runs: from 8 s (4 atoms, 338 k-points, light settings) to 33 s (8 atoms, 169 k-points, spin-polarised, light settings) on 4 vCPUs (Intel Xeon), summing to 3.5 min.", "r²SCAN+rVV10 single point, 2 runs (8 atoms, 196 k-points, spin-polarised, light settings): 26 to 28 s each on 16 vCPUs (Intel Xeon).", "r²SCAN+rVV10 relaxation, 5 runs (4 atoms): from 17 s (392 k-points, spin-polarised, 5 steps) to 45 s (2,000 k-points, spin-polarised, 4 steps) on 16 vCPUs (Intel Xeon), summing to 2.5 min.", "r²SCAN+rVV10 relaxation (4 atoms, 432 k-points, 5 steps): 21 s on 4 vCPUs (Intel Xeon).", "r²SCAN+rVV10 single point with band energies (4 atoms, 2,000 k-points, bands at 208 k-points, spin-polarised): 35 s on 16 vCPUs (Intel Xeon).", "Together these used 80 vCPU-minutes."]}}